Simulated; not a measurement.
{"film": "amorphous In–Ga oxide (In:Ga = 3:1)", "defect": "one added H", "method": "Plane-wave PAW DFT in VASP 6.6.1, with the potentials In_d, Ga_d_GW, Zn, O and H, at 450 eV, in a periodic amorphous cell of about 72 metal atoms, made self-consistent at the one k-point (¼, ¼, ¼). Each run begins with a rough one in PBEsol, which in a charged cell gives a BRMIX warning, as it starts from neutral atoms. Every run is a single point at a structure that r²SCAN relaxed in our DFT code, in a cell that a learned potential had quenched. A defect's structure is a minimum from a search about one site. It needn't be the lowest there, nor its charge the stable one. The cell has one defect for about 100 O, and a uniform background cancels any charge. Its O are matched to the perfect film's by the least movement, which also names any vacant site, and a distance from the defect is from the nearest of that site and its H. r²SCAN and LAK are meta-GGAs, and HSE06 is a screened hybrid. A shift is a core electron's binding energy, as XPS sees it, less its element's mean in the perfect cell. An initial-state shift has no hole, and is that of the depth of r²SCAN's 1s level, for the metals too. A shift with the hole comes from the cost in total energy of taking an electron from one atom's O 1s, In 3d, Ga 2p or Zn 2p shell and out of the cell, while the valence electrons relax, without spin, and the atoms and the other core electrons are held. That cost less the 1s level's depth is set against its mean over eight O, or two atoms of that metal, drawn at random from the perfect cell, and the difference is added to the initial-state shift. A defect's cell is aligned with the perfect one on the levels of the half of the atoms that lie furthest from the defect. The atoms described are any hydroxyl's O, the nearest metal to any H on metal and, where electrons are trapped, the nearby metal or pair of metals whose spheres gain most s electrons in r²SCAN. Beside an H, those must also match the metals that hold the electrons in our DFT code. If that leaves no O or no metal, the most changed one is added, which is that within 4 Å whose 1s level the defect moves most, up or down. In, Ga and Zn count as bonded to O within 2.65, 2.35 and 2.5 Å, and to H within 2.45, 2.2 and 2.25, and H to O within 1.3.", "film's_making": "The film is modelled by 8 cubic, periodic and stoichiometric cells of 180 atoms, with no surface and no hydrogen of their own. A learned potential cooled each from a melt, at 10 K/ps from 1,900 to 700 K, at no pressure. r²SCAN relaxed the cells to zero pressure, though a cube keeps a shear stress of about 1 GPa, and aged them: it put a vacancy (neutral, and +2) or a proton at each O, or a hydride beside each metal atom, relaxed, undid that and relaxed again, and kept any form that was over 0.04 eV lower with no O–O or metal–metal bond. A wider search can still find lower ones. A sputtered or ALD film isn't made so, and its structure may differ.", "known_errors": "An initial-state shift can have the wrong sign beside a defect: in our first 450 or so defects, r²SCAN's hole added 0.4 to 1.0 eV at a hydroxyl, and took 0.3 to 1.0 eV from a metal with trapped electrons, 0.2 ± 0.1 from a hydride's metal and 0.1 ± 0.2 from an O beside a vacancy. Beside a charged defect that was alone, with no free carriers, the shifts would be roughly 0.2 eV higher for each positive charge and lower for each negative one, which can be 100% of them, and that isn't added. The few drawn atoms leave the zero of the shifts with a hole unsure by about 0.04 eV, or 8% of a shift of 0.5 eV. In five defects' cells, a cutoff of 600 eV or four k-points moved r²SCAN's shifts by at most 0.01 eV, or 2% of their mean size. Between gases, such shifts were within about 5% of those of PySCF with all electrons, though each metal had only two or three gases. No larger cell was tried, and no second code has repeated a film.", "lab_check": "Against hydroxyls' measured O 1s shifts in eight crystalline hydroxides and oxyhydroxides, r²SCAN's were 14% (0.16 eV) off on average, mostly too small, which passes our bar of 25%. LAK's and HSE06's were 12% off. In amorphous InGaZnO₄, ZnGa₂O₄ and ZnAl₂O₄, seven separations of O 1s from a metal's line, less the same in that metal's own oxide, were 92% (0.23 eV) off in r²SCAN, which misses that bar, though the sources themselves scatter by 0.1 to 0.3 eV. The shifts of metal–metal bonds in GaSe and InSe had the right sign and were 33% too small, but are too few for a test. No shift at a vacancy or a hydride was checked.", "series": "XPS shifts: added H atoms in amorphous In–Ga oxide (In:Ga = 3:1)", "cell": {"name": "cell 5, site 76", "atoms_with_no_defect": "In54 Ga18 O108", "side_Å": 13.21, "film's_density_g/cm³": 6.51}, "charge": "−1", "hydrogen_is": "H on metal", "atoms_within_4_Å_of_the_defect_or_described_below,_by_their_numbers_in_this_cell,_xyz_in_Å": "H 180: 0.00 0.00 0.00; Ga 61: -1.04 -1.08 -0.78; In 9: -0.75 0.95 1.61; O 119: 0.68 2.17 0.66; O 174: 0.06 -2.46 -0.13; O 99: -2.46 -0.04 0.26; O 128: 0.13 -0.78 2.39; O 129: -0.50 -0.48 -2.43; Ga 65: 1.27 -1.79 1.30; O 72: 2.66 -1.99 0.07; O 103: -1.97 2.23 -1.73; In 13: -0.58 3.50 -0.54; O 95: -2.45 -2.30 -1.40; Ga 56: -3.36 1.30 -0.72; O 105: 2.67 0.59 -2.67; O 96: 2.77 -0.83 2.53; In 48: -1.40 1.10 -3.43; Ga 63: 2.03 2.81 1.73; O 177: -2.52 1.46 2.57; In 27: 1.17 -0.70 -3.72", "about_this_form": ["A wider search in r²SCAN has since found a lower form at this site and charge.", "This form came from a search for H on metal, which usually isn't the lowest at this charge: in r²SCAN a hydroxyl beside a metal–metal bond is often lower."], "atoms": [{"line": "O 1s of atom 174", "is": "the most changed O within 4 Å", "neighbours_(and_how_many_O_each_metal_has)": "Ga at 1.89 Å (4 O), Ga at 1.99 Å (5 O), In at 2.20 Å (6 O), In at 2.31 Å (7 O)", "from_the_defect_Å": 2.47, "in_the_perfect_film": "Ga at 1.83 Å (4 O), Ga at 1.99 Å (5 O), In at 2.29 Å (6 O), In at 2.37 Å (7 O)", "moved_from_there_Å": 0.13, "initial-state_shift_in_r²SCAN_eV": -0.18, "of_which_the_change_from_the_perfect_film_eV": -0.28, "shift_with_the_hole_eV": {"r²SCAN": -0.08, "LAK": -0.11, "HSE06": -0.11}}, {"line": "Ga 2p of atom 61", "is": "the nearest metal to an H on metal", "neighbours": "O at 1.84, 1.89, 1.96 and 2.04 Å; H at 1.69 Å; nearest metal In at 3.15 Å", "from_the_defect_Å": 1.69, "in_the_perfect_film": "O at 1.81, 1.83, 1.88 and 1.88 Å; nearest metal Ga at 3.28 Å", "moved_from_there_Å": 0.16, "initial-state_shift_in_r²SCAN_eV": -0.18, "of_which_the_change_from_the_perfect_film_eV": -0.14, "shift_with_the_hole_eV": {"r²SCAN": -0.35, "LAK": -0.38, "HSE06": -0.37}}], "other_atoms_within_4_Å": {"columns": "the atom (and its neighbours), its distance from the defect in Å, its initial-state shift in r²SCAN, and the change in that from the perfect film, in eV", "rows": ["In 9 (5 O and 1 H, was 6 O) 2.01 0.18 0.20", "O 119 (In2Ga) 2.37 -0.13 -0.18", "O 99 (In2Ga2, was InGa2) 2.47 0.19 -0.24", "O 128 (In3Ga) 2.51 -0.01 -0.04", "O 129 (In2Ga) 2.53 -0.53 -0.28", "Ga 65 (5 O) 2.56 0.23 0.03", "O 72 (In3Ga) 3.32 -0.01 -0.01", "O 103 (In3Ga) 3.44 0.72 -0.01", "In 13 (6 O) 3.59 -0.08 -0.12", "O 95 (In3Ga) 3.64 0.28 -0.27", "Ga 56 (4 O) 3.67 0.10 -0.10", "O 105 (In3) 3.82 -0.42 0.02", "O 96 (In2Ga2) 3.84 0.27 -0.12", "In 48 (5 O) 3.87 -0.02 -0.05", "Ga 63 (4 O) 3.87 -0.23 -0.10", "O 177 (In3Ga) 3.88 -0.26 -0.01", "In 27 (6 O) 3.96 -0.41 0.01"]}, "initial-state_shifts_in_r²SCAN_of_the_cell's_108_O": {"mean_change_from_the_perfect_film_of_the_11_within_4_Å_eV": -0.13, "greatest_eV": {"here": 0.98, "at_the_same_sites_in_the_perfect_film": 0.95}, "number_over_+0.8_eV": {"here": 1, "at_the_same_sites_in_the_perfect_film": 1}}, "rough_addition_to_the_shifts_beside_the_defect_if_it_were_alone,_with_no_background_or_free_carriers,_as_a_point_charge_in_the_film's_calculated_static_permittivity_eV": -0.17, "mean_seconds_for_one_hole_on_16_vCPUs,_with_the_last_two_starting_from_r²SCAN's_orbitals": {"the start in PBEsol": 308, "r²SCAN": 514, "LAK": 872, "HSE06": 2683}, "run_times": ["r²SCAN ground state, with core levels and field gradients, in VASP, 2 runs (180 to 181 atoms): 562 to 638 s each on 16 vCPUs (AMD EPYC).", "single points with a core hole in r²SCAN, then LAK, then HSE06, in VASP, 2 runs (181 atoms): 3,831 to 4,925 s each on 16 vCPUs (AMD EPYC).", "LAK ground state, with core levels and field gradients, in VASP (181 atoms): 758 s on 16 vCPUs (Intel Xeon).", "HSE06 ground state, with core levels and field gradients, in VASP (181 atoms): 3,481 s on 16 vCPUs (AMD EPYC)."]}